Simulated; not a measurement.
{"subject": "Segregation of F as an interstitial to the coincidence interface of Al-terminated θ-CuAl2(001) with Ta-terminated WC-type TaN(0001)", "series": ["Guests as interstitials at the coincidence interface of Al-terminated θ-CuAl2(001) with Ta-terminated WC-type TaN(0001), in which the guest changes", "F as an interstitial at the interfaces of CuAl2 (θ phase), in which the other material or the faces that meet changes"], "method": "Plane-wave PAW r²SCAN, at a cutoff of 570 eV, with no spin–orbit coupling, zero-point energy or entropy. The periodic cell has 198 sites and one guest for every 1.08 nm² of the interface, 8.5 Å from its images. Its size is fixed, and its second interface, whose atoms are held, is 13.0 Å away across the CuAl2. The learned potential PET-MAD proposed forms at the interface from 66 starts. r²SCAN relaxed 6 of those forms, mostly the likeliest to be lowest. The perfect crystal, in a cell of 96 sites, was searched likewise. Throughout, the perfect crystal included, the guest is an added atom. It may prefer another sort of site, which isn't compared here. A guest beside a vacancy wasn't tried, and a large one may lie lower there. Nor was it tried on the sites of the TaN or inside that, where it may lie lower. Relaxations ran to 0.015 eV/Å, looser than the program's default, on 4 k-points with a Gaussian smearing of 0.25 eV. Each energy is a single point on 22 k-points, at a smearing of 0.15 eV, with a search for lower electronic states, extrapolated to no smearing. In those the program solves a few k-points and interpolates to the rest, which isn't its default, and the search's trials take a coarser mesh. The other cells' meshes are about as dense. The other methods are such single points on r²SCAN's lowest structures, scaled to their own volume of CuAl2: PBEsol (510 eV, lengths × 1.0011) and RPBE (510 eV, lengths × 1.0199). Neighbours are an element's atoms up to 1.25 times as far as its nearest. A Bader charge is left out where the program warned that the basins are ill-defined. A segregation energy is a form's energy less that of the guest's lowest form in the perfect crystal, so a negative one means that the interface binds it. Whether the guest would dissolve or precipitate isn't tested.", "known_errors": "In our tests on 6 cases at interfaces, twice the area moved the lowest segregation energy by 0.04 eV on average (8% of the mean size, and at most 0.11 eV), and the change in the work of separation by 0.07 eV on average (8% of the mean size, and at most 0.18 eV). Harder searches on other potentials found a form over 0.05 eV lower, in the bulk or at the interface, in none of 20 random cases, and on the faces in 4 of 20. None of those tests had a compound wire or SiO2. An added guest in a conducting compound has many forms. ", "lab_check": "Too few measurements could be compared to pass or fail our segregation energies at interfaces. Against the only one, a loosely measured enthalpy at Al's interface with Al₂O₃, r²SCAN bound the guest too weakly, by 57% of the measured size.", "clean_interface": {"method": "r²SCAN", "surface_cells_of_wire_and_partner": [3, 15], "angle_between_their_shortest_lattice_vectors_deg": 15.0, "wire_strain_percent": 0, "partner_principal_strains_percent": [0.1, -3.7], "wire_thickness_A": 13.0, "partner_thickness_A": 11.0, "wire_atoms_in_a_full_layer": 18, "wire_atoms_added_at_the_interface": 3, "wires_outer_layers": [{"atoms": 15, "spacing_from_the_partners_first_layer_A": 2.29}], "pairs_across_the_interface": {"Al-N": {"shortest_A": 3.65}, "Al-Ta": {"shortest_A": 2.73, "within_3.49_A": {"pairs_per_nm2": 41.7, "mean_A": 2.83}}, "Cu-Ta": {"shortest_A": 4.0}}, "work_of_separation_J_m2": 4.26, "parted_face": "The faces keep the interface's own arrangement or number of atoms, so they aren't both perfect.", "work_of_adhesion_against_a_perfect_face_J_m2": 3.75, "work_of_parting_one_layer_within_the_wire_J_m2": 2.36, "found_by": "learned potentials' searches over translations and the number of the wire's formula units, with the lowest forms relaxed in r²SCAN. The orientation and termination were chosen, and the interface was kept sharp.", "antisites": "Unlike atoms of the wire have changed places beside the clean interface, so some may lie on the other element's sites. Sites here are named by their atoms in the clean cell. So a guest or vacancy in such an atom's place is really on the other sublattice, and its binding includes that antisite's removal, while the other element in its place restores the crystal's order."}, "in_the_perfect_crystal": [{"form": "interstitial", "r²SCAN": {"nearest_site_of_the_clean_cell_A": 1.35, "guest_to_neighbours_A": {"Al": [1.77, 1.77]}, "guest_Voronoi_volume_A3": 12.7, "largest_move_of_the_host_A": 0.42, "guest_Bader_charge_e": -1.06}}, {"form": "interstitial", "r²SCAN": {"nearest_site_of_the_clean_cell_A": 1.43, "guest_to_neighbours_A": {"Al": [1.81, 1.81], "Cu": [2.35, 2.35]}, "guest_Voronoi_volume_A3": 11.2, "largest_move_of_the_host_A": 0.38, "guest_Bader_charge_e": -1.05, "above_the_lowest_eV": 1.2}}], "at_the_interface": [{"form": "interstitial, 3.0 Å from the plane", "such_places_per_nm2": 0.93, "r²SCAN": {"nearest_site_of_the_clean_cell_A": 1.6, "guest_to_neighbours_A": {"Al": [1.92, 1.96, 1.97]}, "guest_Voronoi_volume_A3": 14.3, "largest_move_of_the_host_A": 0.32, "segregation_energy_eV": -0.66}}, {"form": "interstitial, 3.8 Å from the plane", "such_places_per_nm2": 0.93, "r²SCAN": {"nearest_site_of_the_clean_cell_A": 1.22, "guest_to_neighbours_A": {"Al": [1.81, 1.81]}, "guest_Voronoi_volume_A3": 14.6, "largest_move_of_the_host_A": 0.76, "guest_Bader_charge_e": -1.05, "segregation_energy_eV": -0.51}}, {"form": "interstitial, 2.7 Å from the plane", "such_places_per_nm2": 0.93, "r²SCAN": {"nearest_site_of_the_clean_cell_A": 1.68, "guest_to_neighbours_A": {"Al": [1.78, 1.89]}, "guest_Voronoi_volume_A3": 14.0, "largest_move_of_the_host_A": 0.49, "segregation_energy_eV": -0.44}}, {"form": "interstitial, 3.8 Å from the plane", "such_places_per_nm2": 0.93, "r²SCAN": {"nearest_site_of_the_clean_cell_A": 1.31, "guest_to_neighbours_A": {"Al": [1.78, 1.81]}, "guest_Voronoi_volume_A3": 14.2, "largest_move_of_the_host_A": 0.63, "guest_Bader_charge_e": -1.04, "segregation_energy_eV": -0.32}}, {"form": "interstitial, 2.7 Å from the plane", "such_places_per_nm2": 0.93, "r²SCAN": {"nearest_site_of_the_clean_cell_A": 1.39, "guest_to_neighbours_A": {"Al": [1.77, 1.82]}, "guest_Voronoi_volume_A3": 14.7, "largest_move_of_the_host_A": 1.71, "guest_Bader_charge_e": -1.04, "segregation_energy_eV": -0.17}}], "lowest_form": {"segregation_energy_eV": {"r²SCAN": -0.66, "PBEsol": -0.64, "RPBE": -0.6}, "agreement": "The methods agree on the sign. In r²SCAN, PBEsol and RPBE the interface binds the guest. They span 0.06 eV, or 9% of the largest."}, "cohesion": {"method": "The cell is parted between its two materials by 13 Å of vacuum, with a dipole correction, and relaxed. The change in the work of separation is the guest's energy on the faces less that in its lowest form at the interface (Rice and Wang's measure), so a positive one strengthens it and a negative one embrittles it. This is ideal brittle parting, with no plasticity, and it matters only as far as the guest gathers there. r²SCAN relaxed 12 of the potential's forms on the faces. The two materials stay joined at the cell's second interface.", "lab_check": "This sort missed its lab check, of the sign of a guest's effect on adhesion. With the guest in the lowest form that counted on either face, r²SCAN (in some cases r²SCAN+rVV10) had the right sign in 12 of 13 cases where it lowers a measured adhesion, and in 6 of 11 where it raises one (3 of 11 before we found values on oxides' faces unsound, and stopped counting them). With the guest kept on the wire's face those were 9 of 13 and 9 of 11. Most of the measurements are loose, and a bare face can be far more reactive than a real one.", "doubts": ["Some of these results are doubtful; see the notes after them."], "with_the_guest_on_the_face_of_the_wire": {"form": "added, in the outermost plane of the face of CuAl2", "r²SCAN": {"guest_to_neighbours_A": {"Al": [1.82, 1.9]}, "largest_move_of_the_host_A": 0.2, "change_in_work_function_eV": 0.05, "segregation_energy_eV": -1.62}, "change_in_work_of_separation_eV_per_guest": {"r²SCAN": -0.97, "PBEsol": -1.06, "RPBE": -1.04}, "at_this_coverage": {"r²SCAN": {"J_m2": -0.14, "percent_of_the_clean_work": -3.4}}, "agreement": "The methods agree on the sign. In r²SCAN, PBEsol and RPBE it lowers the work of this parting, which isn't the easiest. They span 0.09 eV, or 8% of the largest."}, "with_the_guest_on_the_face_of_the_other_material": {"form": "added, 1.4 Å beyond the outermost plane of the face of TaN", "r²SCAN": {"guest_to_neighbours_A": {"Ta": [2.19, 2.19, 2.2], "N": [2.83]}, "largest_move_of_the_host_A": 0.12, "guest_Bader_charge_e": -0.77, "change_in_work_function_eV": -0.1, "segregation_energy_eV": -1.93}, "change_in_work_of_separation_eV_per_guest": {"r²SCAN": -1.27, "PBEsol": -1.25, "RPBE": -1.21}, "at_this_coverage": {"r²SCAN": {"J_m2": -0.19, "percent_of_the_clean_work": -4.4}}, "agreement": "The methods agree on the sign. In r²SCAN, PBEsol and RPBE it lowers the work of separation of the interface. They span 0.06 eV, or 5% of the largest."}, "notes_on_the_results": {"doubts": ["In r²SCAN, on the faces, the cell without the guest is magnetic, which may be an artefact.", "The clean CuAl2 parts more easily within itself, so this isn't where the joint would break, and its own atoms may also gain by staying on the other face.", "So its faces are metastable, and the value of a guest that disturbs them is unsure by up to about 1.5 eV."]}}, "structure": {"about": "The lowest form at the interface, relaxed in r²SCAN, in Å, from the guest outwards. The interface is normal to z.", "cell": [[6.001, 6.001, 0.0], [-12.001, 6.001, 0.0], [-0.927, -0.064, 23.993]], "atoms": "F 0.00 0.00 0.00; Al -1.26 -1.29 -0.67; Al 1.01 1.12 -1.25; Al -0.06 -0.08 1.96; Al 2.56 -1.57 -1.08; Al -1.47 2.65 -1.04; Cu 3.21 0.57 0.01; Cu 0.44 -2.49 -2.10; Cu -2.56 0.55 -2.02; Al 2.01 1.89 1.84; Cu 0.66 3.29 0.17; Al 2.71 -0.89 1.85; Al -0.99 2.69 1.84; Al -2.02 -2.06 1.86; Al -2.82 0.63 1.91; Al 0.70 -2.93 1.80; Al 1.33 -0.49 -3.38; Al -0.58 1.49 -3.42; Al -1.62 -1.51 -3.29; Cu -0.80 -3.90 -0.42; Cu -3.55 1.96 -0.03; Al -4.03 -0.59 -0.47; Cu 3.40 0.61 -2.30; Al 2.89 2.87 -0.92; Cu 0.56 3.55 -2.19; Ta 1.58 0.32 4.14; Ta -1.22 1.11 4.15; Ta -0.41 -1.70 4.17; Al 1.43 -4.56 -1.09; Al 2.52 2.62 -3.54; Al 4.74 1.12 1.86; Cu -2.60 0.52 -4.51; Ta 0.78 3.11 4.17; Cu 0.34 -2.55 -4.59; Ta -3.21 -0.89 4.18; Al -4.84 -1.22 1.97; Ta 2.38 -2.49 4.12; Al 2.43 -3.46 -3.44; Al 3.60 -3.68 1.81; Al -3.68 3.57 1.86; Al 5.36 -0.52 -0.90; Al -3.61 2.51 -3.28; N -0.02 -0.08 5.62; Al -0.58 -0.47 -5.59; Cu -5.30 1.25 -1.56; Al 4.36 -3.54 -1.11; Al 4.38 -1.45 -3.46; Al -1.69 4.39 -3.36; Cu 0.39 3.54 -4.55; Al -4.66 -0.36 -3.43; Al -3.60 4.49 -1.02; Cu 3.46 0.58 -4.68; Ta 3.59 2.33 4.13; Al 1.35 1.47 -5.64; Ta -2.01 3.92 4.13; Ta 4.38 -0.48 4.15; Al -5.57 1.55 1.81; Ta -4.01 1.91 4.17; Al 5.55 -1.61 1.93; Ta 0.39 -4.49 4.12; N 1.98 1.92 5.61; N -0.82 2.72 5.62; Al 2.41 -1.54 -5.62; N 2.78 -0.88 5.61; N -2.01 -2.08 5.62; N -2.82 0.72 5.62; N 0.79 -2.88 5.61; Cu 3.29 -5.46 0.13; Cu -5.58 3.31 0.01; Al -1.79 2.70 -5.73; Al 5.48 1.48 -3.36; Al -3.36 -1.68 -5.69; Al -6.78 -0.63 -0.84; Cu 3.38 -5.53 -2.32; Cu 6.36 -2.39 -2.33; Ta 1.59 0.32 7.06; Ta -1.21 1.12 7.06; Ta -0.41 -1.68 7.06; Ta -6.02 -0.07 4.14; Cu 0.54 -2.23 -6.98; Cu -2.67 0.35 -6.90; Ta 5.19 -3.29 4.14; Ta 3.19 -5.28 4.16; N 4.78 1.13 5.61; Al -4.57 1.50 -5.71; N -4.83 -1.28 5.62; N -3.62 3.53 5.61; Al 1.39 -4.50 -5.94; N 3.57 -3.67 5.61; Cu 3.07 0.30 -7.03; Al -6.62 1.52 -3.58; Al -0.31 1.17 -7.63; Ta 0.79 3.12 7.05; Al 7.57 0.31 1.84; Ta -3.21 -0.88 7.06; Al -7.56 -0.54 1.89; Cu 0.56 3.60 -6.92; Ta 2.38 -2.48 7.05; Al 4.24 -3.35 -5.69; Cu 3.36 -5.59 -4.72; Al 5.36 -0.52 -6.00; N 5.58 -1.67 5.61; N -5.62 1.53 5.61; Al 7.33 -0.43 -3.53; Ta 3.59 2.32 7.05; Al 4.56 2.29 -6.53; Ta -2.01 3.92 7.04; Ta 4.38 -0.48 7.05; Ta -4.01 1.92 7.05; Cu 6.44 -2.42 -4.73; Ta 0.38 -4.48 7.05; Ta 7.20 -1.29 4.14; N -0.01 -0.08 8.52; Al -6.51 -0.44 -5.71; Al -3.77 4.63 -6.47; Al -1.08 -1.24 -8.74; N 1.99 1.92 8.51; Al 1.66 -0.81 -8.75; N -0.82 2.72 8.50; N -2.81 0.72 8.51; N -2.01 -2.08 8.51; N 2.78 -0.88 8.52; N 0.79 -2.88 8.52; Al 2.11 1.95 -8.72; Ta -6.02 -0.08 7.05; Ta 5.18 -3.28 7.05; Ta 3.18 -5.28 7.05; Cu -2.21 0.86 -9.11; N 7.58 0.33 5.61; N -7.62 -0.47 5.61; Al 2.29 -3.55 -8.55; Cu 3.71 -5.28 -7.04; Cu -0.07 -3.38 -8.93; Cu 0.01 3.08 -9.11; Al -3.91 -1.21 -8.76; Al -2.49 3.35 -8.75; Al 4.40 -1.43 -8.56; Cu 6.14 -2.84 -7.05; N 4.78 1.12 8.51; N -4.82 -1.28 8.50; N -3.62 3.53 8.49; Al -4.55 1.49 -8.65; N 3.58 -3.67 8.50; Cu 4.24 0.94 -8.93; Ta 1.59 0.32 9.97; Ta -1.21 1.12 9.98; Ta -0.41 -1.68 9.97; Ta 7.18 -1.28 7.04; N -5.62 1.52 8.49; N 5.58 -1.67 8.50; Ta 0.79 3.12 9.95; Ta -3.21 -0.88 9.95; Ta 2.39 -2.48 9.98; Al 4.81 -3.97 -8.79; Al 6.56 0.30 -8.55; Ta 3.59 2.32 9.97; Ta -2.01 3.92 9.94; Ta -4.01 1.92 9.94; Ta 4.39 -0.48 9.98; Al -6.62 -0.60 -8.65; Ta 0.39 -4.48 9.98; Ta -0.28 1.17 -11.04; Ta 0.51 -1.64 -11.13; N 7.58 0.33 8.50; N -0.01 -0.08 11.42; N -7.62 -0.48 8.49; Ta 2.53 0.38 -11.13; Ta -2.31 -0.82 -11.17; Cu 7.04 -2.03 -9.01; Ta -6.01 -0.08 9.95; Ta 5.19 -3.28 9.95; Ta 3.19 -5.28 9.95; N 1.98 1.92 11.39; Ta 1.71 3.20 -11.17; N -2.01 -2.07 11.39; N -0.82 2.72 11.41; N -2.80 0.73 11.41; Ta 3.32 -2.44 -11.03; Ta -3.12 2.02 -11.18; N 2.80 -0.89 11.43; N 0.80 -2.89 11.43; Ta -1.13 4.01 -11.18; Ta 1.33 -4.43 -11.08; Ta -5.10 -0.01 -11.10; Ta 4.48 2.41 -11.12; Ta 5.32 -0.45 -11.08; Ta 7.19 -1.28 9.94; N -3.61 3.53 11.34; N -4.83 -1.26 11.38; N 4.78 1.13 11.44; N 3.59 -3.67 11.40; Cu 8.90 -0.17 -9.02; N -5.62 1.52 11.37; N 5.59 -1.68 11.39; Ta 4.13 -5.23 -11.16; Ta 6.12 -3.25 -11.16; N -7.60 -0.47 11.37; N 7.60 0.32 11.39; Ta 8.13 -1.24 -11.20"}, "run_times": ["relaxations with the learned potential PET-MAD, which propose the guest's sites, 4 runs (96 to 198 atoms): 138 to 576 s each on 16 vCPUs (AMD EPYC, Intel Xeon).", "r²SCAN relaxation, 3 runs (96 to 97 atoms): 118 to 121 s each on 8 vCPUs (AMD EPYC).", "r²SCAN single point, with a search for lower electronic states, in the DFT code, 3 runs (96 to 97 atoms): 535 to 624 s each on 8 vCPUs (AMD EPYC).", "PBEsol stresses of the perfect crystal, for its lattice, in the DFT code (6 atoms): 51 s on 16 vCPUs (AMD EPYC).", "PBEsol single point, with a search for lower electronic states, in the DFT code, 2 runs (96 to 97 atoms): 182 to 199 s each on 8 vCPUs (AMD EPYC).", "RPBE stresses of the perfect crystal, for its lattice, in the DFT code (6 atoms): 49 s on 16 vCPUs (AMD EPYC).", "RPBE single point, with a search for lower electronic states, in the DFT code, 2 runs (96 to 97 atoms): 186 to 209 s each on 8 vCPUs (AMD EPYC).", "r²SCAN relaxation, 13 runs (198 to 199 atoms): 347 to 2,843 s each on 16 vCPUs (AMD EPYC, AMD EPYC 9755, Intel Xeon, Intel Xeon 6975P-C).", "r²SCAN single point, with a search for lower electronic states, in the DFT code, in which at least one calculation stopped for want of memory, 6 runs: 128 to 370 s each on 16 vCPUs (AMD EPYC, Intel Xeon).", "r²SCAN single point, with a search for lower electronic states, in the DFT code, 4 runs (198 to 199 atoms): 784 to 1,566 s each on 32 vCPUs (AMD EPYC, Intel Xeon).", "r²SCAN single point, with a search for lower electronic states, in the DFT code, 6 runs (198 to 199 atoms): 68 to 512 s each on one H100.", "PBEsol single point, with a search for lower electronic states, in the DFT code, 6 runs (198 to 199 atoms): 36 to 98 s each on one H100.", "RPBE single point, with a search for lower electronic states, in the DFT code, 6 runs (198 to 199 atoms): 37 to 246 s each on one H100.", "r²SCAN relaxation, 19 runs (198 to 199 atoms): 26 to 63 s each on one H100."]}